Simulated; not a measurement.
{"formula": "CeCdCl6", "space_group": "C2/m", "property": "one free layer's structure and bands, and the energy to peel it off the crystal", "method": {"name": "r²SCAN+rVV10, with HSE06 for the gap that is marked so", "program": "dft", "known_error": "In our tests its exfoliation energies lay within the wide scatter of measurements for three crystals and 35% under the one measurement for a fourth, the gaps of 11 monolayers were on average a fifth narrower than tunnelling spectra give on a substrate (which itself narrows them), and the ionisation energies of three dichalcogenides were within 0.15 eV of the usual values on a substrate, so that with the narrow gaps their affinities came out 0.4 to 0.6 eV too large, while wide-gap BN's ionisation energy was 1.5 eV too small. Those tests were all without HSE06."}, "notes": ["Here k is in the reciprocal vectors of the layer's cell.", "The layer's values leave out spin–orbit coupling.", "The shortest contact between the crystal's layers is Cl–Cl.", "The layer was relaxed with about 14 Å of vacuum between its images, keeping its symmetry, and wasn't tested for distortions or unstable vibrations. Its cell is converged to about 0.3% by its stress, with any steps made between relaxations in fixed cells.", "The space group and the ground state are the bulk crystal's, as are the sizes of the errors in the later notes, though their warnings about the method hold for the layer too.", "The remaining notes are on the crystal's structure and ground state.", "The gap of a halide in r²SCAN+rVV10 is typically 25 to 35% too narrow, by our tests."], "caution": "Some of these results are doubtful; see the notes after them.", "structure": {"free_layer": {"layer_group_in_its_standard_setting": "cmmm", "cell": {"a": 6.498, "b": 6.498, "gamma": 107.94}, "columns": ["element", "x", "y", "height_Å"], "atoms": [["Ce", 0.0, 0.0, 0.0], ["Cd", 0.5, 0.5, 0.0], ["Cl", 0.2525, 0.2525, -1.809], ["Cl", 0.7475, 0.7475, -1.809], ["Cl", 0.2478, 0.7522, 0.0], ["Cl", 0.7522, 0.2478, 0.0], ["Cl", 0.2525, 0.2525, 1.809], ["Cl", 0.7475, 0.7475, 1.809]], "relaxed_in": "r²SCAN+rVV10"}, "bulk_crystal": {"cell": {"a": 6.506, "b": 10.953, "c": 6.502, "beta": 107.71}, "sites": [["Ce", "2a", 0, 0, 0], ["Cd", "2d", 0, 0.5, 0.5], ["Cl", "4i", 0.2487, 0, 0.7532], ["Cl", "8j", 0.2478, 0.3355, 0.7465]], "relaxed_in": "r²SCAN+rVV10", "starting_structure": "a calculated one from the Alexandria database"}}, "values": {"exfoliation_energy_meV_per_Å2": 12.6, "exfoliation_energy_meV_per_atom": 63, "layer_band_gap_eV": 1.63, "layer_gap_is_direct": true, "layer_valence_top_at": "k = (0.5, −0.5)", "layer_conduction_bottom_at": "k = (0.5, −0.5)", "layer_band_gap_hse06_eV": 2.95, "layer_ionisation_energy_eV": 8.31, "layer_electron_affinity_eV": 6.68, "layer_magnetic_order": "none", "layer_thickness_between_outermost_nuclei_Å": 3.62, "layer_strain_when_freed_percent": {"least": -0.4, "greatest": 0.1}, "layer_spacing_in_the_crystal_Å": 5.48, "shortest_contact_between_layers_Å": 3.68}, "ground_state": {"method": "r²SCAN+rVV10", "program": "dft", "energy_above_hull_meV_per_atom": 54, "magnetic_order": "none"}, "notes_on_the_results": {"notes": ["Where the edges lie is less sure than the gap, since other valleys may come close.", "In HSE06, by the DFT code, at the same positions and without spin–orbit coupling, the layer's gap is 2.95 eV, direct or nearly so. The crystal's gap in HSE06 is 2.85 eV."]}, "run_times": {"this_property": ["r²SCAN+rVV10 single point, 5 runs (8 atoms): from 18 s to 27 s (both of those: 16 k-points, cell with vacuum) on 4 vCPUs (Intel Xeon), summing to 1.8 min.", "r²SCAN+rVV10 relaxation in a fixed cell, 4 runs (8 atoms, 16 k-points, cell with vacuum): from 21 s (3 steps) to 25 s (4 steps) on 4 vCPUs (Intel Xeon), summing to 92 s.", "r²SCAN+rVV10 single point with band energies (8 atoms, 16 k-points, bands at 34 k-points, cell with vacuum): 18 s on 16 vCPUs (Intel Xeon).", "r²SCAN+rVV10 single point with band energies (8 atoms, 16 k-points, bands at 9 k-points, cell with vacuum): 24 s on 4 vCPUs (Intel Xeon).", "HSE06 single point (8 atoms, 16 k-points, cell with vacuum): 49 s on 32 vCPUs (Intel Xeon).", "HSE06 single point with band energies (8 atoms, 45 k-points, bands at 5 k-points): 37 s on 16 vCPUs (AMD EPYC).", "Together these used 56 vCPU-minutes."]}}